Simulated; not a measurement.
{"formula": "Y4HfZn5", "space_group": "P4/mmm", "property": "electric field gradients and quadrupole couplings", "method": {"name": "r²SCAN", "program": "dft", "known_error": "In our tests on 74 crystals, 83 quadrupole couplings of various elements lay typically 10% from the measured ones, and within 25% four times in five, though small ones can be far off."}, "notes": ["The gradients are for atoms at rest. Vzz is the tensor's principal value of largest size. A coupling is the size of eQVzz/h, for the isotope's tabulated quadrupole moment Q (Stone, IAEA, INDC(NDS)-0833, 2021). A site's number counts its element's sites in the structure's order.", "Spin–orbit coupling is left out, which can move the gradients at and beside Hf. In our tests it moved some heavy elements' by next to nothing, and Bi's in Bi₂Se₃ by over half."], "caution": "Some of these results are doubtful; see the notes after them.", "values": {"sites": {"Y1": {"Vzz_1e21_V_per_m2": -3.1, "asymmetry": 0.0}, "Y2": {"Vzz_1e21_V_per_m2": -0.85, "asymmetry": 0.0}, "Hf": {"Vzz_1e21_V_per_m2": 9.84, "asymmetry": 0.0, "isotope": "177Hf", "quadrupole_coupling_size_MHz": 802, "highest_NQR_line_MHz": 172}, "Zn1": {"Vzz_1e21_V_per_m2": -0.42, "asymmetry": 0.0, "Vzz_axis": "along c", "isotope": "67Zn", "quadrupole_coupling_size_MHz": 1.25, "highest_NQR_line_MHz": 0.374}, "Zn2": {"Vzz_1e21_V_per_m2": 0.1, "asymmetry": 0.0, "Vzz_axis": "along c (towards a neighbouring Zn)", "isotope": "67Zn", "quadrupole_coupling_size_MHz": 0.297, "highest_NQR_line_MHz": 0.089}, "Zn3": {"Vzz_1e21_V_per_m2": -0.66, "asymmetry": 0.0, "Vzz_axis": "along c", "isotope": "67Zn", "quadrupole_coupling_size_MHz": 1.94, "highest_NQR_line_MHz": 0.583}}}, "structure": {"cell": {"a": 3.494, "c": 17.625}, "sites": [["Y", "2g", 0, 0, 0.1907], ["Y", "2g", 0, 0, 0.3968], ["Hf", "1a", 0, 0, 0], ["Zn", "1d", 0.5, 0.5, 0.5], ["Zn", "2h", 0.5, 0.5, 0.0829], ["Zn", "2h", 0.5, 0.5, 0.2934]], "relaxed_in": "r²SCAN", "starting_structure": "a calculated one from the Alexandria database"}, "ground_state": {"method": "r²SCAN", "program": "dft", "energy_above_hull_meV_per_atom": 35, "magnetic_order": "none"}, "notes_on_the_results": {"notes": ["At Zn1, a coarser mesh of k-points changes the gradient by 5%.", "At Zn2, a coarser mesh of k-points changes the gradient by 6%.", "At Y1, Y2 and Hf, a coarser mesh of k-points may change the gradient by up to a quarter, or by 0.04 × 10²¹ V/m² where it is small."]}, "run_times": {"this_property": ["r²SCAN single point with electric field gradients, 2 runs (10 atoms): 12 s (900 k-points) and 21 s (1,944 k-points) on 16 vCPUs (AMD EPYC)."]}}